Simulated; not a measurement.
{"formula": "FeRhIr3", "space_group": "P-1", "property": "relaxed structure and formation energy", "method": {"name": "r²SCAN", "program": "dft", "known_error": "On magnetic metals in our tests, it missed measured formation enthalpies by 0.08 eV per atom and volumes by 2% on average. Its competing phases and elements may have used any of our builds. Put on one zero, their energies agreed within 0.13 meV per atom in nine of ten, but about one magnetic run in fifty ended in another state."}, "notes": ["A learned potential took the relaxation's first steps, and DFT finished it. No distortion of lower symmetry was looked for, except any that an order of spins or orbitals brings, so the crystal may be unstable against one.", "The values with spin–orbit coupling rest on a further run, with no atom moved and the spins started along c. All the others leave it out.", "The hull is built from a list of measured and predicted phases of these elements, in the same method. Most of those were relaxed by a learned potential and then loosely by DFT, which in a few left the potential's cell as it was.", "In our tests the cohesive energies of 22 transition metals missed by 0.4 eV per atom on average, and a compound carries its elements' errors in proportion.", "The states at the Fermi level are averaged over about 0.1 eV.", "A label such as Ir1 counts that element's sites, in the structure's order.", "The formation energy is relative to ferromagnetic bcc Fe, fcc Rh and fcc Ir.", "Our list of phases has no other structure of this formula, so none was compared.", "r²SCAN puts the magnetic metals Cr, Fe and Co too low in energy beside many of their compounds, so one that has been made can seem unstable, most of all where that element is among its competing phases. In our tests, the formation energies of CoSb, Co₂P, Zr₂Co, HfCo₂, FeGe, FeSi and Cr₃Si lay about 0.1 to 0.2 eV per atom above measured ones, but those of Pt's alloys with Cr or Fe (CrPt₃, FePt, FePt₃ and Fe₃Pt) lay about as far below.", "r²SCAN can give a metal moments that are too large, or that the real one lacks, and can choose the wrong order."], "values": {"formation_energy_eV_per_atom": -0.043, "energy_above_hull_meV_per_atom": 63, "cohesive_energy_eV_per_atom": 6.34, "band_gap_eV": 0.0, "states_at_fermi_level_per_eV_per_atom": 0.87, "unenhanced_sommerfeld_coefficient_mJ_per_K2_per_mol_of_atoms": 2.06, "density_g_per_cm3": 17.7, "volume_Å3_per_atom": 13.8, "magnetic_order": "antiferromagnetic", "kind_of_order_is_decided_in_this_method": true, "net_moment_μB_per_formula_unit": 0.0, "formation_energy_with_spin_orbit_eV_per_atom": -0.049, "band_gap_with_spin_orbit_eV": 0.0, "states_at_fermi_level_with_spin_orbit_per_eV_per_atom": 0.89, "dimensions_of_bonding": 3, "is_polar": false, "nearest_neighbours_Å": {"Fe–Ir": 2.63, "Ir–Ir": 2.64, "Rh–Ir": 2.64}, "neighbours": {"Fe": "7 Ir at 2.63 to 2.73 Å, 2 Fe at 2.64 and 2.74 Å and 3 Rh (1 at 2.65, 1 at 2.67 and 1 at 2.69 Å) [anticuboctahedron]", "Rh": "9 Ir at 2.64 to 2.75 Å and 3 Fe (1 at 2.65, 1 at 2.67 and 1 at 2.69 Å) [anticuboctahedron]", "Ir1": "2 Fe at 2.63 and 2.71 Å, 3 Rh (1 at 2.68, 1 at 2.70 and 1 at 2.75 Å) and 7 Ir at 2.68 to 2.74 Å [anticuboctahedron]", "Ir2": "8 Ir at 2.65 to 2.71 Å, 3 Rh (2 at 2.72 and 1 at 2.75 Å) and 1 Fe at 2.73 Å [anticuboctahedron]", "Ir3": "5 Ir at 2.64 to 2.74 Å, 3 Rh (1 at 2.64, 1 at 2.67 and 1 at 2.70 Å) and 4 Fe (1 at 2.67, 2 at 2.68 and 1 at 2.70 Å) [anticuboctahedron]"}, "shortest_distances_of_other_pairs_Å": {"Rh–Rh": 3.73}, "lowest_mixture_of_other_formulas": [{"formula": "FeIr7", "space_group": "Fm-3m", "share_of_atoms": 0.533, "formation_energy_eV_per_atom": -0.071, "structure_is_from": "Alexandria"}, {"formula": "FeRh", "space_group": "Pm-3m", "share_of_atoms": 0.267, "formation_energy_eV_per_atom": -0.235, "structure_is_from": "the Materials Project"}, {"formula": "RhIr2", "space_group": "Immm", "share_of_atoms": 0.2, "formation_energy_eV_per_atom": -0.027, "structure_is_from": "Alexandria"}], "energy_above_that_mixture_meV_per_atom": 63}, "structure": {"cell": {"a": 4.674, "b": 5.125, "c": 6.962, "alpha": 109.19, "beta": 89.93, "gamma": 117.13}, "sites": [["Fe", "2i", 0.0673, 0.2962, 0.0525], ["Rh", "2i", 0.3284, 0.498, 0.7573], ["Ir", "2i", 0.1356, 0.1038, 0.3475], ["Ir", "2i", 0.2678, 0.7045, 0.454], ["Ir", "2i", 0.4737, 0.1042, 0.8544]], "relaxed_in": "r²SCAN", "before_relaxation": {"source": "a calculated one from the Alexandria database", "space_group": "P-1", "cell": {"a": 4.713, "b": 5.144, "c": 6.99, "alpha": 108.94, "beta": 90.17, "gamma": 117.13}, "sites": [["Fe", "2i", 0.0629, 0.2931, 0.0482], ["Rh", "2i", 0.3305, 0.4996, 0.7587], ["Ir", "2i", 0.133, 0.1023, 0.3457], ["Ir", "2i", 0.2671, 0.7028, 0.4514], ["Ir", "2i", 0.4719, 0.103, 0.8535]]}}, "run_times": {"relaxation_and_ground_state": ["The learned potential PET-OMat, first guess at the structure, which DFT may not use (10 atoms): 13 s on 4 vCPUs (AMD EPYC).", "r²SCAN single point (10 atoms, 80 k-points, spin-polarised): 37 s on 4 vCPUs (Intel Xeon).", "r²SCAN single point, 26 runs: from 11 s (10 atoms, 360 k-points, light settings) to 1.7 min (20 atoms, 200 k-points, spin-polarised, light settings) on 16 vCPUs, summing to 18 min.", "r²SCAN relaxation, 4 runs (spin-polarised): from 30 s (10 atoms, 320 k-points, 6 steps) to 2.0 min (20 atoms, 160 k-points, 6 steps) on 16 vCPUs, summing to 4.4 min.", "r²SCAN single point with band energies, 2 runs (20 atoms, 360 k-points, spin-polarised): 74 s (bands at 221 k-points) and 2.6 min (bands at 220 k-points) on 16 vCPUs.", "r²SCAN single point with density of states (20 atoms, 72 k-points, 576-point k-mesh for the density of states, spin-polarised): 30 s on 16 vCPUs (AMD EPYC).", "r²SCAN+SOC single point with density of states (20 atoms, 72 k-points, 576-point k-mesh for the density of states): 3.2 min on 16 vCPUs (AMD EPYC).", "Together these used 8.0 vCPU-hours."]}}